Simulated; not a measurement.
{"formula": "TlFeMo2O8", "space_group": "Pnma", "property": "refractive index and optical absorption", "method": {"name": "r²SCAN+U by independent particles, moved to HSE06's gap, without excitons, local fields, phonons or spin–orbit coupling", "program": "dft", "known_error": "We have no test on magnets, and in our tests on 54 other crystals with direct gaps over 1.2 eV, it missed the refractive index measured below the gap by 3% on average."}, "notes": ["In a magnet one shift for all transitions is crude, and those within an ion's own shell, which colour many such crystals, are missing. If p, d or f levels of Tl form a band edge, spin–orbit coupling mixes them, which can brighten a weak or forbidden transition, though not one that parity forbids.", "The onsets share the error of HSE06's gap. In our tests on 44 magnetic insulators of 3d metals, HSE06 missed the measured gap, mostly an edge of absorption, by 0.7 eV on average, and was usually too wide.", "Coordinates of k are in the reciprocal axes of the conventional cell.", "The remaining notes are on the crystal's structure and ground state.", "In our tests on oxides, the gap in r²SCAN with a U missed measured ones by 0.5 eV on average, and was about as often too wide as too narrow.", "r²SCAN+U can choose the wrong magnetic order, or give one to a crystal that really has none."], "structure": {"cell": {"a": 14.893, "b": 5.7, "c": 8.906}, "sites": [["Tl", "4c", 0.1189, 0.25, 0.0706], ["Fe", "4c", 0.3788, 0.25, 0.1827], ["Mo", "4c", 0.2203, 0.25, 0.4937], ["Mo", "4c", 0.471, 0.25, 0.7949], ["O", "4c", 0.1319, 0.25, 0.3691], ["O", "4c", 0.3198, 0.25, 0.3827], ["O", "4c", 0.3755, 0.25, 0.6838], ["O", "4c", 0.442, 0.25, 0.9868], ["O", "8d", 0.0363, 0.5011, 0.7551], ["O", "8d", 0.2094, 0.5103, 0.6045]], "relaxed_in": "r²SCAN+U (U = 2.5 eV on Fe and 2.7 eV on Mo)", "starting_structure": "a calculated one from the Materials Project"}, "values": {"refractive_index_at_long_wavelengths": 2.09, "electronic_permittivity": 4.39, "refractive_index_at_589_nm": 2.17, "refractive_index_at_589_nm_by_polarisation": {"along a": 2.17, "along b": 2.16, "along c": 2.18}, "birefringence_at_long_wavelengths": 0.02, "birefringence_at_589_nm": 0.018, "abbe_number": 19, "onset_of_direct_absorption_at_1_per_μm_eV": 3.73, "onset_above_band_gap_eV": 0.04, "onset_of_direct_absorption_at_10_per_μm_eV": 4.08, "direct_absorption_at_589_nm_per_μm": 0, "efficiency_of_an_ideal_solar_cell_0.5_μm_thick_by_direct_absorption_percent": 0.5}, "ground_state": {"method": "r²SCAN+U", "program": "dft", "energy_above_hull_meV_per_atom": 0, "magnetic_order": "antiferromagnetic"}, "notes_on_the_results": {"notes": ["Every transition is moved up by 0.82 eV, which makes the least direct gap 3.70 eV, as in HSE06. That is also its band gap.", "The transition across r²SCAN+U's least direct gap, at a point near k = (0, 0.33, 0), is weak: its Kane energy 2|p|²/m is 0.04 eV, as a mean over polarisations (0.01 along a, 0.03 along b and 0.06 along c). Several states lie at each end, and the Kane energy is summed over those at one end. The first transition at that point whose mean Kane energy is 1 eV or more lies 1.77 eV higher.", "The polarisations' onsets lie close together: their spread, from where one reaches 1 per μm to where all do, is 0.02 eV.", "Up to 11 eV, the mean ε₂, smoothed by 0.1 eV, has peaks of 3.0 at 4.7 eV, 6.5 at 5.9 eV and 6.1 at 8.0 eV."]}, "run_times": {"this_property": ["HSE06 single point with band energies (48 atoms, 8 k-points, bands at 7 k-points, spin-polarised): 1.8 min on 32 vCPUs (AMD EPYC).", "r²SCAN+U single point with independent-particle optics (48 atoms, 60 k-points, 30-point k-mesh for the optics, 425 bands, k·p interpolation between the k-points, spin-polarised): 5.1 min on 16 vCPUs (AMD EPYC).", "r²SCAN+U single point with independent-particle optics (48 atoms, 60 k-points, 1 k-point for the optics, 138 empty bands, spin-polarised): 5.1 min on 16 vCPUs (AMD EPYC).", "Together these used 3.7 vCPU-hours."]}}